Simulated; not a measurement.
{"formula": "Ba5Si2N6", "space_group": "C2/m", "property": "electric field gradients and quadrupole couplings", "method": {"name": "r²SCAN", "program": "dft", "known_error": "In our tests on 74 crystals, 83 quadrupole couplings of various elements lay typically 10% from the measured ones, and within 25% four times in five, though small ones can be far off."}, "notes": ["The gradients are for atoms at rest. Vzz is the tensor's principal value of largest size. A coupling is the size of eQVzz/h, for the isotope's tabulated quadrupole moment Q (Stone, IAEA, INDC(NDS)-0833, 2021). A site's number counts its element's sites in the structure's order.", "The remaining notes are on the crystal's structure and ground state.", "The gap in r²SCAN is typically 20 to 30% too narrow, by our tests."], "caution": "The crystal's structure or ground state is in some doubt; see the notes after the results.", "values": {"sites": {"Ba1": {"Vzz_1e21_V_per_m2": -12.2, "asymmetry": 0.26, "isotope": "137Ba", "quadrupole_coupling_size_MHz": 69.4, "highest_NQR_line_MHz": 35.1}, "Ba2": {"Vzz_1e21_V_per_m2": -10.8, "asymmetry": 0.52, "isotope": "137Ba", "quadrupole_coupling_size_MHz": 61.7, "highest_NQR_line_MHz": 32.2}, "Ba3": {"Vzz_1e21_V_per_m2": -14.2, "asymmetry": 0.62, "isotope": "137Ba", "quadrupole_coupling_size_MHz": 80.9, "highest_NQR_line_MHz": 43.0}, "Ba4": {"Vzz_1e21_V_per_m2": -17.9, "asymmetry": 0.45, "isotope": "137Ba", "quadrupole_coupling_size_MHz": 102, "highest_NQR_line_MHz": 52.6}, "Si1": {"Vzz_1e21_V_per_m2": 2.63, "asymmetry": 0.25}, "Si2": {"Vzz_1e21_V_per_m2": 2.98, "asymmetry": 0.39}, "N1": {"Vzz_1e21_V_per_m2": 1.53, "asymmetry": 0.4, "Vzz_axis": "at 57° to its shortest bond (to Si)", "isotope": "14N", "quadrupole_coupling_size_MHz": 0.757, "highest_NQR_line_MHz": 0.643}, "N2": {"Vzz_1e21_V_per_m2": 1.72, "asymmetry": 0.49, "Vzz_axis": "at 44° to its shortest bond (to Si)", "isotope": "14N", "quadrupole_coupling_size_MHz": 0.849, "highest_NQR_line_MHz": 0.74}, "N3": {"Vzz_1e21_V_per_m2": 2.17, "asymmetry": 0.18, "Vzz_axis": "towards a neighbouring Si", "isotope": "14N", "quadrupole_coupling_size_MHz": 1.07, "highest_NQR_line_MHz": 0.851}, "N4": {"Vzz_1e21_V_per_m2": -0.88, "asymmetry": 0.5, "Vzz_axis": "at 82° to its shortest bond (to Si)", "isotope": "14N", "quadrupole_coupling_size_MHz": 0.435, "highest_NQR_line_MHz": 0.381}}}, "structure": {"cell": {"a": 6.995, "b": 10.653, "c": 13.645, "beta": 103.31}, "sites": [["Ba", "4g", 0, 0.1904, 0], ["Ba", "4h", 0, 0.2266, 0.5], ["Ba", "4i", 0.0994, 0, 0.6977], ["Ba", "8j", 0.0628, 0.3282, 0.7665], ["Si", "4i", 0.3443, 0, 0.4293], ["Si", "4i", 0.3541, 0, 0.9276], ["N", "4i", 0.379, 0, 0.0618], ["N", "4i", 0.3931, 0, 0.5666], ["N", "8j", 0.2238, 0.135, 0.3717], ["N", "8j", 0.2461, 0.1365, 0.8676]], "relaxed_in": "r²SCAN", "starting_structure": "a guess, made by putting other elements into another crystal's structure, and relaxing or resizing it with learned potentials"}, "ground_state": {"method": "r²SCAN", "program": "dft", "energy_above_hull_meV_per_atom": 34, "magnetic_order": "none"}, "notes_on_the_results": {"notes": ["By Löwdin's projections, N1's p orbital along the axis of Vzz holds 1.40 electrons, and the two across it 1.50 each on average; N2's p orbital along the axis of Vzz holds 1.40 electrons, and the two across it 1.50 each on average; N3's p orbital along the axis of Vzz holds 1.39 electrons, and the two across it 1.47 each on average. These counts move charge from anions to cations, so they compare only between sites with like neighbours, and to about 0.03 electron. In our tests an imbalance of under 0.2 electron followed the gradient poorly.", "The remaining notes are on the crystal's structure and ground state.", "Another structure of this formula, a measured one (COD 1005021) in space group P2_12_12_1, lies 33 meV per atom below the crystal."]}, "run_times": {"this_property": ["r²SCAN single point with electric field gradients (26 atoms, 108 k-points): 13 s on 16 vCPUs (AMD EPYC).", "r²SCAN single point (26 atoms, 108 k-points): 21 s on 16 vCPUs (Intel Xeon).", "Together these used 9.1 vCPU-minutes."]}}